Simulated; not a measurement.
{"material": "AuCu₃ on 4H-SiC(000-1)", "family": "contacts to silicon carbide", "design": {"semiconductor": "4H-SiC", "face": "(000-1)", "contact": "AuCu3"}, "name": "AuCu₃ on 4H-SiC(000-1)", "semiconductor": "4H-SiC", "semiconductor_face": "(000-1)", "contact": "AuCu3", "contact_structure": "relaxed from COD 9013496", "contact_space_group": "Pm-3m", "spin": "none, so any magnetic order is left out", "terminating_element": null, "segregated_element": null, "method": "Periodic cells of alternating semiconductor and contact, each with two interfaces and its own orientation of the contact, which takes the strain. The learned potential PET-MAD chose each cell's endings and arrangement. Our DFT code then relaxed all but the semiconductor's middle in r²SCAN (PAW, 480 eV). A barrier joins r²SCAN's Fermi level to the bulk's HSE06 band edges through the electrostatic potential in that middle, with spin–orbit coupling in the valence edge. It is the named face's, and the interface energy is the mean of that face's and the opposite one's. The interface energy is against the bulk semiconductor and the strained contact, whose strain energy is the learned potential's, at the chemical potentials given, which are in the middle of any range that is left free, and against the pure element for any added atoms. That with no reservoir has each cell at the potentials that favour it least, of those that the two crystals allow. A relaxation has settled once its forces are under 0.12 eV/Å and the next step promises under 0.03 eV, or once they are under 0.35 eV/Å and two steps have gained under 0.03 eV.", "check_against_measurements": {"summary": "This method failed its comparison with measurements on such contacts. Against 8 published barriers of cleanly laid or reacted contacts on bare 6H-SiC, it was 0.39 eV off (root mean square), and 0.18 eV too high on average. Seven more, on oxygen-covered 3C-SiC, were 0.71 eV too low. Over all 15, the difference between two contacts was 0.51 eV off, which is worse than the 0.41 eV of predicting none, and had the right sign in only 12 of 23 pairs that differ by 0.2 eV or more. Most compounds, and interface energies, are unchecked. The calculated gaps are 0.11 to 0.14 eV under the measured ones in Hara's thesis (Kyoto University). So these values are this method's, and aren't known to be a real contact's.", "properties": {}}, "notes": ["on this polar face the barrier is rough, as the potential's slope in the semiconductor's middle is followed in a straight line to the face", "every interface is clean and at 0 K; the search lets the outer 3 to 4 Å of each crystal mix, which for a reactive metal can take up most or all of the contact, as that may be only 11 Å thick", "the search is short and can miss the lowest arrangement, and the barriers have no image lowering or band bending", "the k-mesh is shifted to leave out the zone's centre, so states at a band's very edge aren't sampled; a negative barrier means that the Fermi level lies in the band, and its size is rough", "VASP supplied the band edges' small steps from the k-mesh to the true extrema, and the spin–orbit shift", "the search could add or remove outer atoms, so the element that meets the contact needn't be the one that usually ends this face"], "electron_barrier_eV": 1.39, "hole_barrier_eV": 1.75, "hse06_band_gap_eV": 3.14, "interface_energy_J_per_m2": 1.66, "interface_energy_with_no_reservoir_J_per_m2": 1.99, "values_are": "means over the cells", "cells_without_a_result": 0, "barrier_standard_error_eV": 0.39, "barrier_standard_error_is": "from these cells' scatter", "chemical_potentials_against_the_elements_eV": {"Si": -0.36, "C": -0.36, "Au": -0.08, "Cu": -0.03}, "cells": [{"contact_face": "(111)", "contact_strains_percent": [0.9, 0.9], "area_angstrom2": 24.6, "formula": "C24Au7Cu20Si27", "electron_barrier_eV": 1.0, "hole_barrier_eV": 2.14, "interface_energy_J_per_m2": 1.66, "rough_electron_barrier_at_the_opposite_face_eV": 1.75, "k_mesh": [6, 6, 1], "largest_force_eV_per_angstrom": 0.075, "relaxation_settled": true, "thickest_mixed_layer_angstrom": 0.0, "contact_atoms": 27, "contact_atoms_over_3.6_angstrom_from_the_semiconductors": 20, "structure_from_the_learned_potential": {"lattice_angstrom": [[4.614, 2.664, 0.0], [-4.614, 2.664, 0.0], [3.925, -0.317, 36.879]], "species": ["Cu", "Cu", "Cu", "Au", "Au", "Cu", "Cu", "Cu", "Si", "Si", "Si", "C", "C", "C", "Si", "Si", "Si", "C", "C", "C", "Si", "Si", "Si", "C", "C", "C", "Si", "Si", "Si", "C", "C", "C", "Si", "Si", "Si", "C", "C", "C", "Si", "Si", "Si", "C", "C", "C", "Si", "Si", "Si", "C", "C", "C", "Si", "Si", "Si", "C", "C", "C", "Si", "Si", "Si", "Cu", "Cu", "Au", "Au", "Cu", "Cu", "Cu", "Cu", "Cu", "Cu", "Au", "Cu", "Cu", "Cu", "Au", "Cu", "Cu", "Cu", "Au"], "cartesian_positions_angstrom": [[-0.744, 3.97, -14.876], [-0.746, 1.303, -14.876], [-3.059, 2.636, -14.871], [1.561, 2.637, -14.801], [-1.518, 2.645, -12.756], [3.142, 2.646, -12.605], [0.771, 1.272, -12.598], [0.777, 3.987, -12.591], [-0.0, 5.33, -10.45], [1.541, 2.669, -10.454], [-1.536, 2.667, -10.35], [1.532, 0.895, -9.77], [0.008, 3.558, -9.766], [3.077, 3.547, -9.764], [1.532, 0.894, -7.873], [3.076, 3.548, -7.87], [0.006, 3.557, -7.871], [-3.074, 1.78, -7.252], [-0.003, 1.78, -7.252], [-1.539, 4.439, -7.253], [-0.0, 1.778, -5.354], [1.538, 4.442, -5.354], [-1.538, 4.44, -5.354], [1.537, 0.889, -4.722], [-1.538, 0.889, -4.722], [-0.0, 3.553, -4.722], [1.538, 0.888, -2.832], [-1.538, 0.888, -2.832], [0.0, 3.552, -2.832], [-1.538, 2.664, -2.209], [0.0, 0.0, -2.209], [1.538, 2.664, -2.209], [-1.538, 2.664, -0.315], [0.0, 0.0, -0.315], [1.538, 2.664, -0.315], [1.538, 0.888, 0.315], [-1.538, 0.888, 0.315], [0.0, 3.552, 0.315], [1.538, 0.888, 2.203], [-1.538, 0.888, 2.203], [0.0, 3.552, 2.203], [0.0, 1.776, 2.826], [1.538, 4.44, 2.826], [-1.538, 4.44, 2.826], [-0.0, 1.77, 4.717], [1.542, 4.442, 4.717], [-1.542, 4.441, 4.716], [1.538, 0.888, 5.371], [-1.539, 0.887, 5.37], [-0.001, 3.55, 5.327], [-0.006, 3.55, 7.191], [-1.54, 0.887, 7.264], [-3.076, 3.55, 7.266], [-0.001, 5.314, 7.863], [1.524, 2.67, 7.868], [-1.53, 2.667, 7.874], [1.173, 2.881, 9.711], [0.045, 4.956, 9.721], [-1.203, 2.796, 9.744], [0.038, 1.319, 11.217], [-2.736, 2.044, 11.282], [2.697, 2.028, 11.298], [-0.748, 2.392, 13.392], [1.577, 0.982, 13.421], [1.678, 3.502, 13.453], [4.032, 2.363, 13.447], [-1.445, 3.681, 15.574], [-1.414, 0.995, 15.578], [0.836, 2.305, 15.569], [-3.716, 2.298, 15.578], [0.108, 0.976, 17.719], [0.099, 3.655, 17.723], [-2.2, 2.324, 17.727], [2.402, 2.328, 17.73], [1.635, 3.663, 19.885], [1.638, 0.98, 19.883], [3.956, 2.318, 19.881], [-0.662, 2.317, 19.856]]}, "structure_relaxed_in_r2scan": {"lattice_angstrom": [[4.614, 2.664, 0.0], [-4.614, 2.664, 0.0], [3.895, -0.32, 36.845]], "species": ["Cu", "Cu", "Cu", "Au", "Au", "Cu", "Cu", "Cu", "Si", "Si", "Si", "C", "C", "C", "Si", "Si", "Si", "C", "C", "C", "Si", "Si", "Si", "C", "C", "C", "Si", "Si", "Si", "C", "C", "C", "Si", "Si", "Si", "C", "C", "C", "Si", "Si", "Si", "C", "C", "C", "Si", "Si", "Si", "C", "C", "C", "Si", "Si", "Si", "C", "C", "C", "Si", "Si", "Si", "Cu", "Cu", "Au", "Au", "Cu", "Cu", "Cu", "Cu", "Cu", "Cu", "Au", "Cu", "Cu", "Cu", "Au", "Cu", "Cu", "Cu", "Au"], "cartesian_positions_angstrom": [[-0.741, 3.97, -14.87], [-0.742, 1.307, -14.878], [-3.052, 2.624, -14.876], [1.562, 2.628, -14.786], [-1.523, 2.641, -12.761], [3.134, 2.643, -12.6], [0.765, 1.267, -12.604], [0.786, 3.973, -12.598], [-0.001, 5.334, -10.451], [1.536, 2.671, -10.451], [-1.54, 2.668, -10.376], [1.534, 0.895, -9.763], [-0.0, 3.56, -9.763], [3.075, 3.552, -9.76], [1.533, 0.893, -7.876], [3.076, 3.548, -7.875], [0.004, 3.557, -7.876], [-3.075, 1.779, -7.244], [-0.002, 1.779, -7.244], [-1.539, 4.44, -7.244], [-0.001, 1.777, -5.354], [1.538, 4.441, -5.354], [-1.538, 4.439, -5.354], [1.537, 0.889, -4.716], [-1.538, 0.888, -4.717], [0.0, 3.552, -4.716], [1.538, 0.888, -2.832], [-1.538, 0.888, -2.832], [0.0, 3.552, -2.832], [-1.538, 2.664, -2.209], [0.0, 0.0, -2.209], [1.538, 2.664, -2.209], [-1.538, 2.664, -0.315], [0.0, 0.0, -0.315], [1.538, 2.664, -0.315], [1.538, 0.888, 0.315], [-1.538, 0.888, 0.315], [0.0, 3.552, 0.315], [1.538, 0.888, 2.203], [-1.538, 0.888, 2.203], [0.0, 3.552, 2.203], [0.0, 1.776, 2.826], [1.538, 4.44, 2.826], [-1.538, 4.44, 2.826], [0.003, 1.768, 4.72], [1.545, 4.442, 4.72], [-1.54, 4.442, 4.72], [1.542, 0.887, 5.37], [-1.535, 0.887, 5.369], [0.002, 3.55, 5.323], [0.002, 3.553, 7.187], [-1.534, 0.89, 7.27], [-3.071, 3.553, 7.272], [0.004, 5.311, 7.862], [1.527, 2.675, 7.868], [-1.518, 2.674, 7.869], [1.184, 2.877, 9.716], [0.056, 4.964, 9.724], [-1.188, 2.804, 9.736], [0.032, 1.321, 11.211], [-2.705, 2.04, 11.266], [2.702, 2.027, 11.314], [-0.773, 2.408, 13.378], [1.557, 0.996, 13.435], [1.669, 3.506, 13.451], [4.029, 2.386, 13.464], [-1.452, 3.688, 15.563], [-1.419, 0.994, 15.582], [0.818, 2.307, 15.569], [-3.719, 2.292, 15.575], [0.1, 0.97, 17.712], [0.09, 3.654, 17.721], [-2.207, 2.316, 17.714], [2.392, 2.317, 17.719], [1.622, 3.651, 19.867], [1.621, 0.97, 19.867], [3.94, 2.317, 19.867], [-0.68, 2.312, 19.836]]}}, {"contact_face": "(100)", "contact_strains_percent": [0.9, -2.9], "area_angstrom2": 41.0, "formula": "C40Au13Cu35Si44", "electron_barrier_eV": 1.77, "hole_barrier_eV": 1.36, "interface_energy_J_per_m2": 1.67, "rough_electron_barrier_at_the_opposite_face_eV": 1.54, "k_mesh": [6, 4, 1], "largest_force_eV_per_angstrom": 0.045, "relaxation_settled": true, "thickest_mixed_layer_angstrom": 0.1, "contact_atoms": 48, "contact_atoms_over_3.6_angstrom_from_the_semiconductors": 33, "structure_from_the_learned_potential": {"lattice_angstrom": [[4.614, 2.664, 0.0], [-6.152, 5.327, 0.0], [2.87, -0.209, 37.396]], "species": ["Cu", "Cu", "Cu", "Cu", "Cu", "Cu", "Cu", "Cu", "Au", "Au", "Au", "Au", "Si", "Si", "Si", "Si", "Si", "C", "C", "C", "C", "C", "Si", "Si", "Si", "Si", "Si", "C", "C", "C", "C", "C", "Si", "Si", "Si", "Si", "Si", "C", "C", "C", "C", "C", "Si", "Si", "Si", "Si", "Si", "C", "C", "C", "C", "C", "Si", "Si", "Si", "Si", "Si", "C", "C", "C", "C", "C", "Si", "Si", "Si", "Si", "Si", "C", "C", "C", "C", "C", "Si", "Si", "Si", "Si", "Si", "C", "C", "C", "C", "C", "Si", "Si", "Si", "Si", "Si", "C", "C", "C", "C", "C", "Cu", "Si", "Si", "Si", "Si", "Cu", "Cu", "Cu", "Cu", "Cu", "Cu", "Au", "Au", "Au", "Cu", "Cu", "Cu", "Cu", "Cu", "Cu", "Cu", "Cu", "Cu", "Au", "Cu", "Au", "Cu", "Au", "Cu", "Cu", "Cu", "Cu", "Cu", "Cu", "Cu", "Au", "Cu", "Au", "Cu", "Au"], "cartesian_positions_angstrom": [[2.352, 4.016, -14.815], [0.045, 2.685, -14.814], [-3.545, 3.553, -14.775], [-4.844, 5.801, -14.774], [-1.204, 4.902, -14.77], [-2.503, 7.156, -14.769], [0.523, 4.525, -12.861], [-0.43, 0.853, -12.858], [-1.681, 3.0, -12.833], [1.76, 2.372, -12.831], [-3.01, 5.366, -12.79], [-0.698, 6.697, -12.675], [-6.13, 5.32, -10.441], [0.002, 5.355, -10.441], [-1.541, 2.678, -10.409], [1.547, 2.657, -10.408], [-3.071, 5.332, -10.343], [0.006, 3.563, -9.795], [3.086, 3.555, -9.794], [-4.616, 6.214, -9.757], [-3.08, 3.554, -9.757], [-1.536, 6.219, -9.74], [3.08, 3.552, -7.886], [0.001, 3.559, -7.886], [-4.617, 6.217, -7.865], [-3.078, 3.551, -7.866], [-1.536, 6.219, -7.856], [-0.003, 1.782, -7.26], [1.54, 4.438, -7.26], [-1.536, 4.439, -7.252], [-3.078, 7.108, -7.252], [-4.612, 4.442, -7.244], [-0.001, 1.78, -5.358], [-4.613, 4.442, -5.349], [-3.076, 7.107, -5.354], [1.539, 4.439, -5.358], [-1.536, 4.44, -5.354], [1.537, 0.891, -4.724], [-3.075, 3.551, -4.724], [-1.539, 6.216, -4.723], [3.077, 3.554, -4.724], [0.001, 3.553, -4.724], [1.538, 0.888, -2.832], [-3.076, 3.552, -2.832], [-1.538, 6.215, -2.832], [3.076, 3.552, -2.832], [0.0, 3.552, -2.832], [-3.076, 5.327, -2.209], [-1.538, 2.664, -2.209], [0.0, 5.327, -2.209], [0.0, 0.0, -2.209], [1.538, 2.664, -2.209], [-3.076, 5.327, -0.315], [-1.538, 2.664, -0.315], [0.0, 5.327, -0.315], [0.0, 0.0, -0.315], [1.538, 2.664, -0.315], [1.538, 0.888, 0.315], [-3.076, 3.552, 0.315], [-1.538, 6.215, 0.315], [3.076, 3.552, 0.315], [0.0, 3.552, 0.315], [1.538, 0.888, 2.203], [-3.076, 3.552, 2.203], [-1.538, 6.215, 2.203], [3.076, 3.552, 2.203], [0.0, 3.552, 2.203], [0.0, 1.776, 2.826], [-4.614, 4.44, 2.826], [-3.076, 7.103, 2.826], [1.538, 4.44, 2.826], [-1.538, 4.44, 2.826], [-0.003, 1.772, 4.717], [-4.609, 4.438, 4.728], [-3.079, 7.104, 4.731], [1.544, 4.444, 4.728], [-1.543, 4.438, 4.715], [1.525, 0.892, 5.353], [-3.068, 3.548, 5.371], [-1.535, 6.212, 5.34], [3.08, 3.554, 5.384], [-0.001, 3.549, 5.327], [-0.003, 3.553, 7.195], [-1.57, 6.178, 7.229], [-4.614, 6.194, 7.252], [3.088, 3.553, 7.295], [-3.07, 3.58, 7.291], [-3.097, 5.337, 7.836], [0.006, 5.316, 7.829], [1.525, 2.68, 7.857], [-1.539, 7.941, 7.885], [-1.511, 2.68, 7.914], [-3.619, 5.967, 9.664], [-0.003, 5.088, 9.692], [1.275, 2.897, 9.723], [-1.468, 7.527, 9.75], [-1.192, 2.939, 9.802], [-1.809, 5.352, 11.124], [0.361, 1.33, 11.165], [1.828, 4.733, 11.179], [-4.286, 4.189, 11.2], [2.921, 2.425, 11.268], [-3.768, 6.002, 13.071], [1.092, 2.939, 13.107], [-2.428, 3.815, 13.102], [-1.453, 7.354, 13.132], [-0.126, 5.156, 13.157], [-1.202, 1.58, 13.21], [1.634, 4.704, 15.019], [2.895, 2.448, 15.015], [0.608, 1.148, 15.004], [-4.248, 4.27, 15.012], [-1.948, 5.583, 15.005], [-0.668, 3.376, 15.017], [-1.187, 1.588, 16.907], [1.12, 2.921, 16.917], [-3.748, 6.029, 16.914], [-1.441, 7.363, 16.91], [-0.155, 5.147, 16.911], [-2.46, 3.815, 16.919], [1.632, 4.702, 18.815], [2.919, 2.479, 18.814], [0.607, 1.145, 18.814], [-4.259, 4.252, 18.817], [-1.949, 5.588, 18.817], [-0.669, 3.372, 18.815], [-1.184, 1.592, 20.704], [1.121, 2.929, 20.707], [-3.745, 6.028, 20.704], [-1.435, 7.356, 20.711], [-0.154, 5.143, 20.753], [-2.462, 3.811, 20.719]]}, "structure_relaxed_in_r2scan": {"lattice_angstrom": [[4.614, 2.664, 0.0], [-6.152, 5.327, 0.0], [2.873, -0.211, 37.379]], "species": ["Cu", "Cu", "Cu", "Cu", "Cu", "Cu", "Cu", "Cu", "Au", "Au", "Au", "Au", "Si", "Si", "Si", "Si", "Si", "C", "C", "C", "C", "C", "Si", "Si", "Si", "Si", "Si", "C", "C", "C", "C", "C", "Si", "Si", "Si", "Si", "Si", "C", "C", "C", "C", "C", "Si", "Si", "Si", "Si", "Si", "C", "C", "C", "C", "C", "Si", "Si", "Si", "Si", "Si", "C", "C", "C", "C", "C", "Si", "Si", "Si", "Si", "Si", "C", "C", "C", "C", "C", "Si", "Si", "Si", "Si", "Si", "C", "C", "C", "C", "C", "Si", "Si", "Si", "Si", "Si", "C", "C", "C", "C", "C", "Cu", "Si", "Si", "Si", "Si", "Cu", "Cu", "Cu", "Cu", "Cu", "Cu", "Au", "Au", "Au", "Cu", "Cu", "Cu", "Cu", "Cu", "Cu", "Cu", "Cu", "Cu", "Au", "Cu", "Au", "Cu", "Au", "Cu", "Cu", "Cu", "Cu", "Cu", "Cu", "Cu", "Au", "Cu", "Au", "Cu", "Au"], "cartesian_positions_angstrom": [[2.353, 4.017, -14.782], [0.046, 2.681, -14.778], [-3.544, 3.555, -14.752], [-4.847, 5.796, -14.746], [-1.199, 4.902, -14.74], [-2.502, 7.153, -14.74], [0.519, 4.525, -12.826], [-0.43, 0.835, -12.82], [-1.676, 3.0, -12.807], [1.761, 2.362, -12.806], [-3.0, 5.368, -12.778], [-0.684, 6.694, -12.66], [-6.127, 5.315, -10.442], [-0.001, 5.36, -10.446], [-1.542, 2.676, -10.414], [1.545, 2.656, -10.418], [-3.075, 5.329, -10.352], [0.004, 3.562, -9.8], [3.084, 3.554, -9.798], [-4.617, 6.213, -9.754], [-3.081, 3.554, -9.754], [-1.546, 6.216, -9.742], [3.08, 3.553, -7.89], [0.0, 3.559, -7.891], [-4.618, 6.216, -7.868], [-3.079, 3.551, -7.868], [-1.541, 6.217, -7.859], [-0.002, 1.782, -7.257], [1.54, 4.438, -7.257], [-1.537, 4.439, -7.249], [-3.079, 7.108, -7.248], [-4.615, 4.441, -7.242], [-0.001, 1.779, -5.357], [-4.614, 4.441, -5.35], [-3.077, 7.107, -5.353], [1.539, 4.438, -5.357], [-1.536, 4.439, -5.354], [1.537, 0.89, -4.723], [-3.075, 3.551, -4.723], [-1.539, 6.216, -4.723], [3.076, 3.554, -4.723], [0.001, 3.553, -4.723], [1.538, 0.888, -2.832], [-3.076, 3.552, -2.832], [-1.538, 6.215, -2.832], [3.076, 3.552, -2.832], [0.0, 3.552, -2.832], [-3.076, 5.327, -2.209], [-1.538, 2.664, -2.209], [0.0, 5.327, -2.209], [0.0, 0.0, -2.209], [1.538, 2.664, -2.209], [-3.076, 5.327, -0.315], [-1.538, 2.664, -0.315], [0.0, 5.327, -0.315], [0.0, 0.0, -0.315], [1.538, 2.664, -0.315], [1.538, 0.888, 0.315], [-3.076, 3.552, 0.315], [-1.538, 6.215, 0.315], [3.076, 3.552, 0.315], [0.0, 3.552, 0.315], [1.538, 0.888, 2.203], [-3.076, 3.552, 2.203], [-1.538, 6.215, 2.203], [3.076, 3.552, 2.203], [0.0, 3.552, 2.203], [0.0, 1.776, 2.826], [-4.614, 4.44, 2.826], [-3.076, 7.103, 2.826], [1.538, 4.44, 2.826], [-1.538, 4.44, 2.826], [-0.006, 1.771, 4.716], [-4.611, 4.44, 4.728], [-3.08, 7.104, 4.728], [1.543, 4.444, 4.726], [-1.548, 4.438, 4.714], [1.523, 0.896, 5.351], [-3.073, 3.548, 5.37], [-1.536, 6.211, 5.334], [3.077, 3.553, 5.378], [-0.005, 3.551, 5.321], [-0.008, 3.558, 7.182], [-1.569, 6.185, 7.216], [-4.615, 6.199, 7.252], [3.081, 3.553, 7.287], [-3.074, 3.579, 7.287], [-3.094, 5.342, 7.827], [-0.002, 5.317, 7.83], [1.514, 2.689, 7.852], [-1.54, 7.943, 7.874], [-1.512, 2.679, 7.903], [-3.575, 5.939, 9.683], [-0.047, 5.083, 9.687], [1.282, 2.872, 9.716], [-1.461, 7.53, 9.719], [-1.183, 2.917, 9.782], [-1.803, 5.36, 11.165], [0.463, 1.278, 11.175], [1.805, 4.742, 11.161], [-4.303, 4.185, 11.208], [2.949, 2.456, 11.26], [-3.761, 6.004, 13.046], [1.116, 2.953, 13.108], [-2.439, 3.81, 13.11], [-1.458, 7.354, 13.146], [-0.128, 5.156, 13.173], [-1.175, 1.6, 13.179], [1.648, 4.706, 15.024], [2.895, 2.455, 15.025], [0.623, 1.151, 15.005], [-4.251, 4.274, 15.024], [-1.95, 5.586, 15.016], [-0.661, 3.373, 15.022], [-1.185, 1.589, 16.898], [1.122, 2.922, 16.928], [-3.743, 6.031, 16.92], [-1.439, 7.364, 16.916], [-0.152, 5.148, 16.914], [-2.46, 3.817, 16.928], [1.64, 4.699, 18.822], [2.922, 2.48, 18.827], [0.611, 1.143, 18.826], [-4.261, 4.253, 18.83], [-1.947, 5.59, 18.828], [-0.669, 3.366, 18.826], [-1.18, 1.588, 20.716], [1.124, 2.928, 20.727], [-3.743, 6.029, 20.722], [-1.432, 7.353, 20.73], [-0.153, 5.143, 20.752], [-2.461, 3.808, 20.728]]}}], "notes_on_the_results": {"notes": ["the search could add or remove atoms at the chemical potentials given, as if from a reservoir, and the interface energy includes what that gained; had the two crystals been their only source, with pure elements left over, the same cells would give 1.99 J/m², or less if those elements reacted in turn"]}, "run_times": ["structure search with the learned potential PET-MAD, 2 runs (78 to 132 atoms): 436 to 853 s each on 16 vCPUs (AMD EPYC).", "r²SCAN relaxation in our DFT code, 2 runs (78 to 132 atoms): 90 to 129 s each on 16 vCPUs (AMD EPYC).", "r²SCAN single point in our DFT code (78 atoms): 287 s on 16 vCPUs (AMD EPYC).", "r²SCAN single point in our DFT code (132 atoms): 287 s on 16 vCPUs (AMD EPYC)."]}